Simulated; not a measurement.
{"formula": "BaSb2B2O7", "space_group": "R32", "property": "elastic stiffness", "method": {"name": "r²SCAN, from the stresses under strains of about 1% with the atoms relaxed, at 0 K", "program": "dft", "known_error": "In our tests of r²SCAN on semiconductors and insulators without moments, the bulk modulus was typically 6% from the measured one (167 crystals), and the shear modulus 4%, mostly too high (57)."}, "notes": ["The constants are the independent ones, in Voigt's notation, with x along a and y in the plane of a and b.", "The first three moduli are a polycrystal's, as Hill's means of Reuss's and Voigt's bounds, and they give the sound speeds and the Debye temperature. The hydrostatic bulk modulus is a single crystal's, in the limit of zero pressure. The minimum conductivity is Cahill's estimate of what vibrations alone would carry in the same solid fully disordered, at high temperature, and isn't the crystal's.", "An elastically stable crystal can still have unstable vibrations.", "The values leave out spin–orbit coupling.", "The remaining notes are on the crystal's structure and ground state.", "The gap in r²SCAN is typically 20 to 30% too narrow, by our tests."], "values": {"bulk_modulus_GPa": 82.6, "shear_modulus_GPa": 36.1, "young_modulus_GPa": 94.4, "poisson_ratio": 0.31, "elastically_stable": true, "elastic_constants_GPa": {"C11": 184, "C12": 70.4, "C13": 47.5, "C33": 94.5, "C44": 22.4, "C14": 6.1}, "density_g_per_cm3": 5.16, "hydrostatic_bulk_modulus_GPa": 77.1, "bulk_modulus_bounds_GPa": [77.1, 88.0], "shear_modulus_bounds_GPa": [32.1, 40.0], "universal_anisotropy_index": 1.4, "bulk_over_shear_modulus": 2.29, "young_moduli_along_x_y_z_GPa": [143, 143, 76.7], "linear_compressibilities_along_x_y_z_per_TPa": [2.41, 2.41, 8.16], "longitudinal_sound_speed_km_per_s": 5.03, "transverse_sound_speed_km_per_s": 2.64, "mean_sound_speed_km_per_s": 2.96, "debye_temperature_K": 367, "minimum_lattice_thermal_conductivity_W_per_m_K": 1.0}, "structure": {"cell": {"a": 5.102, "c": 22.035}, "sites": [["Ba", "3a", 0, 0, 0], ["Sb", "6c", 0, 0, 0.209], ["B", "6c", 0, 0, 0.4337], ["O", "3b", 0, 0, 0.5], ["O", "18f", 0.0282, 0.5672, 0.0749]], "relaxed_in": "r²SCAN", "starting_structure": "a calculated one, made by putting other elements into a structure from the Materials Project or the Crystallography Open Database and relaxing it with the learned potential PET-OMat"}, "ground_state": {"method": "r²SCAN", "program": "dft", "energy_above_hull_meV_per_atom": 8, "magnetic_order": "none"}, "run_times": {"this_property": ["r²SCAN relaxation in a fixed cell for the elastic constants, 4 runs (12 atoms, 108 k-points): from 11 s (5 steps) to 18 s (6 steps) on 16 vCPUs (AMD EPYC), summing to 57 s.", "r²SCAN relaxation in a fixed cell for the elastic constants (12 atoms, 108 k-points, 3 steps): 13 s on 4 vCPUs (Intel Xeon 6975P-C).", "Together these used 16 vCPU-minutes."]}}